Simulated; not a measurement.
{"formula": "FeP2TeO8", "space_group": "P-1", "property": "relaxed structure and formation energy", "method": {"name": "r²SCAN+U (U = 2.5 eV on Fe)", "program": "dft", "known_error": "On oxides and halides with a U in our tests, it missed measured formation enthalpies by 0.03 eV per atom and volumes by 1% on average. Its competing phases and elements may have used any of our builds. Put on one zero, their energies agreed within 0.13 meV per atom in nine of ten, but about one magnetic run in fifty ended in another state."}, "notes": ["A learned potential took the relaxation's first steps, and DFT finished it. No distortion of lower symmetry was looked for, except any that an order of spins or orbitals brings, so the crystal may be unstable against one.", "The values with spin–orbit coupling rest on a further run, with no atom moved and the spins started along c. All the others leave it out.", "The hull is built from a list of measured and predicted phases of these elements, in the same method. Most of those were relaxed by a learned potential and then loosely by DFT, which in a few left the potential's cell as it was.", "The energies of the metals with a U, and of O₂, F₂ and Cl₂, each have a shift that is fitted to measured formation enthalpies.", "A label such as P1 counts that element's sites, in the structure's order.", "Its gap is called direct or indirect in the zone of the magnetic cell, which is twice as large as the crystal's primitive cell and folds its bands.", "In our tests on oxides, the gap in r²SCAN with a U missed measured ones by 0.5 eV on average, and was about as often too wide as too narrow.", "r²SCAN+U can choose the wrong magnetic order, or give one to a crystal that really has none."], "caution": "Some of these results are doubtful; see the notes after them.", "structure": {"cell": {"a": 4.92, "b": 7.073, "c": 9.824, "alpha": 88.54, "beta": 82.3, "gamma": 88.83}, "sites": [["Fe", "2i", 0.071, 0.1864, 0.2717], ["P", "2i", 0.1076, 0.7499, 0.3956], ["P", "2i", 0.3629, 0.7203, 0.9121], ["Te", "2i", 0.4123, 0.2822, 0.8037], ["O", "2i", 0.1101, 0.75, 0.5478], ["O", "2i", 0.1813, 0.2902, 0.6373], ["O", "2i", 0.2154, 0.8824, 0.8491], ["O", "2i", 0.2416, 0.9245, 0.3177], ["O", "2i", 0.2622, 0.5363, 0.845], ["O", "2i", 0.2767, 0.6973, 0.0699], ["O", "2i", 0.3173, 0.5904, 0.3293], ["O", "2i", 0.3275, 0.2671, 0.1104]], "relaxed_in": "r²SCAN+U (U = 2.5 eV on Fe)", "before_relaxation": {"source": "a calculated one from the Alexandria database", "space_group": "P-1", "cell": {"a": 5.039, "b": 7.215, "c": 9.942, "alpha": 88.98, "beta": 82.15, "gamma": 89.11}, "sites": [["Fe", "2i", 0.0651, 0.1795, 0.2698], ["P", "2i", 0.0961, 0.752, 0.3948], ["P", "2i", 0.3728, 0.7193, 0.9092], ["Te", "2i", 0.4287, 0.2828, 0.802], ["O", "2i", 0.1004, 0.7578, 0.5459], ["O", "2i", 0.1879, 0.2867, 0.6377], ["O", "2i", 0.2269, 0.8784, 0.8466], ["O", "2i", 0.2338, 0.9214, 0.314], ["O", "2i", 0.2776, 0.5358, 0.8419], ["O", "2i", 0.2801, 0.6971, 0.0663], ["O", "2i", 0.3029, 0.5915, 0.3307], ["O", "2i", 0.323, 0.2638, 0.1106]]}}, "values": {"formation_energy_eV_per_atom": -1.985, "energy_above_hull_meV_per_atom": 46, "band_gap_eV": 2.57, "gap_is_direct": true, "least_direct_gap_eV": 2.57, "density_g_per_cm3": 3.66, "volume_Å3_per_atom": 14.11, "magnetic_order": "antiferromagnetic", "kind_of_order_is_decided_in_this_method": true, "net_moment_μB_per_formula_unit": 0.0, "formation_energy_with_spin_orbit_eV_per_atom": -1.979, "band_gap_with_spin_orbit_eV": 2.5, "dimensions_of_bonding": 3, "is_polar": false, "nearest_neighbours_Å": {"P–O": 1.5, "Fe–O": 1.93, "Te–O": 1.95}, "neighbours": {"Fe": "4 O at 1.93 to 2.08 Å [FeO₄, with angles of 92 to 147°]", "P1 and P2": "4 O at 1.50 to 1.60 Å", "Te": "5 O (4 at 1.95 to 2.11 and 1 at 2.43 Å)", "O1, O3 and O8": "1 P at 1.50 to 1.51 Å and 1 Fe at 1.93 to 2.03 Å (P–O–Fe 117 to 149°)", "O2, O5, O6 and O7": "1 P at 1.53 to 1.60 Å and 1 Te at 1.95 to 2.11 Å (P–O–Te 107 to 141°)", "O4": "1 P at 1.55 Å, 1 Fe at 2.08 Å (P–O–Fe 130°) and 1 Te at 2.43 Å"}, "lowest_mixture_of_other_formulas": [{"formula": "P2Te2O9", "space_group": "Cc", "share_of_atoms": 0.456, "formation_energy_eV_per_atom": -1.856, "structure_is_from": "the Materials Project"}, {"formula": "Fe3(P2O7)2", "space_group": "Pnma", "share_of_atoms": 0.368, "formation_energy_eV_per_atom": -2.247, "structure_is_from": "the Materials Project"}, {"formula": "Fe7(PO4)6", "space_group": "P-1", "share_of_atoms": 0.162, "formation_energy_eV_per_atom": -2.199, "structure_is_from": "the Materials Project"}, {"formula": "Te", "share_of_atoms": 0.013}], "energy_above_that_mixture_meV_per_atom": 46}, "notes_on_the_results": {"notes": ["Through its 4 O, Fe shares corners with 4 P and 1 Te. Through its 4 O, P1 shares an edge with 1 Te, and corners with 2 Fe and 1 Te. Through its 4 O, P2 shares corners with 2 Fe and 2 Te. Through its 5 O, Te shares an edge with 1 P, and corners with 1 Fe and 3 P.", "The formation energy is relative to Fe's fitted energy, black P (measured enthalpies usually start from red P or else from white P, which lies higher), trigonal Te and O₂'s fitted energy.", "No other structure of this formula was found to lie lower.", "Occupations of the d shells' natural orbitals, out of 1 for each spin, with U = 2.5 eV on Fe: Fe, majority 1.00 × 3, 0.99, 0.98 and minority 0.99, 0.10, 0.07, 0.04 × 2.", "The electrons with a U may settle in several states, and this is the lowest that a search found in this cell."]}, "run_times": {"relaxation_and_ground_state": ["The learned potential PET-OMat, first guess at the structure, which DFT may not use (24 atoms): 10 s on 4 vCPUs (Intel Xeon).", "r²SCAN+U single point, 26 runs (spin-polarised): from 8 s (24 atoms, 24 k-points, light settings) to 50 s (48 atoms, 60 k-points) on 16 vCPUs (AMD EPYC), summing to 6.8 min.", "r²SCAN+U single point, 3 runs (24 atoms, 16 k-points, light settings): from 10 s to 26 s (spin-polarised) on 4 vCPUs (AMD EPYC), summing to 60 s.", "r²SCAN+U search for the lowest filling of the orbitals (24 atoms, 8 k-points, spin-polarised, light settings): 98 s on 4 vCPUs (AMD EPYC).", "r²SCAN+U search for the lowest filling of the orbitals (48 atoms, 8 k-points, spin-polarised, light settings): 35 s on 16 vCPUs (AMD EPYC).", "r²SCAN+U relaxation (24 atoms, 30 k-points, spin-polarised, 10 steps): 40 s on 16 vCPUs (AMD EPYC).", "r²SCAN+U single point with band energies, 3 runs (48 atoms, spin-polarised): from 29 s (12 k-points, bands at 14 k-points) to 2.1 min (60 k-points, bands at 97 k-points) on 16 vCPUs (AMD EPYC), summing to 4.3 min.", "r²SCAN+U+SOC single point with band energies (48 atoms, 12 k-points, bands at 14 k-points): 1.9 min on 16 vCPUs (AMD EPYC).", "Together these used 4.0 vCPU-hours."]}}